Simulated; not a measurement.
{"formula": "Na2(NH3)8P3H3", "space_group": "P2_1/m", "property": "effective masses", "method": {"name": "r²SCAN+rVV10 without spin–orbit coupling or phonons, as the bare bands' conductivity masses, averaged over each edge's carriers at 300 K", "program": "The DFT code and BoltzTraP2 26.3.1"}, "notes": ["A carrier's mass is the harmonic mean over directions.", "The distance to the next band is the least at one k-point, among the states within 0.1 eV of the edge.", "Values are capped at 50 mₑ. A heavier mass is only rough, and the interpolation's noise can make it far too light.", "Coordinates of k are in the reciprocal axes of the conventional cell.", "The remaining notes are on the crystal's structure and ground state.", "In a crystal of molecules, the gap in r²SCAN+rVV10 was typically 35 to 45% narrower than by G₀W₀ in our tests."], "caution": "Some of these results are doubtful; see the notes after them.", "values": {"electron_mass_mₑ": 0.89, "electron_masses_by_direction_mₑ": {"at 9° from [10−1]": 0.73, "along b": 0.79, "at 11° from [101]": 1.4}, "electron_density_of_states_mass_mₑ": 1.4, "effective_density_of_conduction_states_at_300_K_per_cm3": 3.9e+19, "conduction_bottom_at": "near k = (0.16, 0, 0.23)", "distance_to_the_next_conduction_band_eV": 0.15, "hole_mass_mₑ": 4.3, "hole_masses_by_direction_mₑ": {"along b": 1.6, "at 9° from [101]": 14, "at 22° from a": "over 50"}, "hole_density_of_states_mass_mₑ": 6.7, "effective_density_of_valence_states_at_300_K_per_cm3": 4.3e+20, "valence_top_at": "zone-boundary point k = (0.5, 0, −0.5)", "distance_to_the_next_valence_band_eV": 0.01}, "structure": {"cell": {"a": 7.223, "b": 10.07, "c": 10.408, "beta": 95.47}, "sites": [["Na", "2e", 0.1253, 0.25, 0.0024], ["Na", "2e", 0.1637, 0.25, 0.5483], ["P", "2e", 0.4853, 0.25, 0.2583], ["P", "4f", 0.333, 0.0668, 0.2026], ["N", "2e", 0.4221, 0.25, 0.7208], ["N", "2e", 0.783, 0.25, 0.9943], ["N", "2e", 0.8674, 0.25, 0.6548], ["N", "2e", 0.9847, 0.25, 0.3328], ["N", "4f", 0.1458, 0.0611, 0.8501], ["N", "4f", 0.2393, 0.0095, 0.5358], ["H", "2e", 0.3526, 0.25, 0.8012], ["H", "2e", 0.4537, 0.25, 0.3915], ["H", "2e", 0.7248, 0.25, 0.0799], ["H", "2e", 0.7625, 0.25, 0.5823], ["H", "2e", 0.844, 0.25, 0.3084], ["H", "4f", 0.0353, 0.0019, 0.8655], ["H", "4f", 0.035, 0.1704, 0.2862], ["H", "4f", 0.1577, 0.6693, 0.2902], ["H", "4f", 0.1385, 0.0747, 0.7529], ["H", "4f", 0.1469, 0.5665, 0.5373], ["H", "4f", 0.263, 0.0066, 0.8725], ["H", "4f", 0.2715, 0.6697, 0.0554], ["H", "4f", 0.2907, 0.0052, 0.4477], ["H", "4f", 0.3476, 0.513, 0.6026], ["H", "4f", 0.4441, 0.0378, 0.0995], ["H", "4f", 0.5054, 0.1679, 0.7281]], "relaxed_in": "r²SCAN+rVV10", "starting_structure": "a measured one from the Crystallography Open Database"}, "ground_state": {"method": "r²SCAN+rVV10", "program": "dft", "energy_above_hull_meV_per_atom": 0, "magnetic_order": "none"}, "notes_on_the_results": {"notes": ["Holes, whose edge lies at the zone-boundary point k = (0.5, 0, −0.5): 1.63 mₑ along b, 13.8 at 9° from [101] and 68 at 22° from a, with a harmonic mean of 4.29. Their density-of-states mass, with all bands and valleys, is 6.70 mₑ. At the edge's own wavevector, the next band lies 0.13 eV lower. Among the states within 0.1 eV of the edge, that vertical distance falls to about 0.01 eV.", "The remaining notes are on the crystal's structure and ground state.", "Its volume ends 7% smaller than in the measured structure from which it began. The calculation leaves out thermal and zero-point expansion."], "on_the_method": {"known_error": "We have no test on crystals of molecules or on bands as narrow as its holes', whose masses depend strongly on the functional, and whose real carriers often hop as small polarons."}}, "run_times": {"this_property": ["r²SCAN+rVV10 single point with band energies, 6 runs (80 atoms, 16 k-points): from 6 s (bands at 2 k-points) to 62 s (bands at 178 k-points) on 16 vCPUs, summing to 3.5 min.", "BoltzTraP2, band interpolation and Boltzmann transport (80 atoms, 7 bands, 424 irreducible k-points): 3 s on 4 vCPUs (Intel Xeon).", "Together these used 56 vCPU-minutes."]}}